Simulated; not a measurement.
{"formula": "CoSiO3", "space_group": "Pbca", "property": "band gap and magnetic moments under pressure", "method": {"name": "r²SCAN+U (U = 2.3 eV on Co), from cells of slightly less and more volume with the shape and atoms relaxed, at 0 K", "program": "dft", "known_error": "In our tests of r²SCAN on nine mostly stiff crystals without moments, the gap's dE/d ln V was on average 1.0 eV from the measured one and its dE/dP 7 meV per GPa, though a soft crystal's error per GPa can be many times that, and those tests say nothing of a magnet's slopes."}, "notes": ["The remaining notes are on the crystal's structure and ground state.", "The measured crystal that matches it was made under high pressure, and may be only metastable at normal pressure.", "In our tests on oxides, the gap in r²SCAN with a U missed measured ones by 0.5 eV on average, and was about as often too wide as too narrow.", "r²SCAN+U can choose the wrong magnetic order, or give one to a crystal that really has none."], "values": {"gap_slope_with_pressure_meV_per_GPa": -22.0, "gap_slope_with_log_volume_eV": 2.27, "least_direct_gap_slope_with_log_volume_eV": 1.98, "log_moment_slope_with_log_volume": 0.01, "hydrostatic_bulk_modulus_GPa": 103}, "structure": {"cell": {"a": 5.207, "b": 18.344, "c": 8.915}, "sites": [["Co", "8c", 0.13, 0.1238, 0.1546], ["Co", "8c", 0.1393, 0.1233, 0.5122], ["Si", "8c", 0.0513, 0.728, 0.6596], ["Si", "8c", 0.2063, 0.0273, 0.8357], ["O", "8c", 0.0368, 0.684, 0.1619], ["O", "8c", 0.0555, 0.6909, 0.4971], ["O", "8c", 0.0955, 0.5525, 0.6981], ["O", "8c", 0.1758, 0.1965, 0.7304], ["O", "8c", 0.1902, 0.5679, 0.9827], ["O", "8c", 0.2071, 0.5613, 0.3401]], "relaxed_in": "r²SCAN+U (U = 2.3 eV on Co)", "starting_structure": "a measured one from the Crystallography Open Database"}, "ground_state": {"method": "r²SCAN+U", "program": "dft", "energy_above_hull_meV_per_atom": 6, "band_gap_eV": 3.27, "magnetic_order": "antiferromagnetic"}, "notes_on_the_results": {"notes": ["With 2% less and more volume (steps of 0.02 in ln V), and the shape and atoms relaxed, in the same magnetic order, the pressure changes by +2.36 and −1.77 GPa, which is a bulk modulus of 103 GPa. Each 1% of volume changes a by 0.38%, b by 0.22% and c by 0.40%.", "The r²SCAN+U gap changes by −44 meV when squeezed and by +46 meV when stretched, so dE/d ln V is 2.27 eV and dE/dP is −22.0 meV per GPa.", "The least direct gap changes by −40 meV when squeezed and by +40 meV when stretched, so its dE/d ln V is 1.98 eV and its dE/dP is −19.2 meV per GPa.", "The integral of the spin density's size, which is 0.60 μB per atom, changes by −0.02% when squeezed and by +0.01% when stretched, so d ln m/d ln V is 0.01."]}, "run_times": {"this_property": ["r²SCAN+U relaxation in a fixed cell, 8 runs (80 atoms, 48 k-points, spin-polarised): from 7.0 min (4 steps) to 19 min (6 steps) on 16 vCPUs, summing to 88 min.", "r²SCAN+U single point with band energies, 3 runs (80 atoms, 48 k-points, bands at 25 k-points, spin-polarised): 3.0 to 3.5 min each on 16 vCPUs, summing to 9.8 min.", "Together these used 26 vCPU-hours."]}}